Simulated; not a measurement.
{"formula": "CaMg2Ag2Sn2", "space_group": "R-3m", "property": "band gap", "method": {"name": "HSE06, without phonons or spin–orbit coupling", "program": "dft", "known_error": "In our tests HSE06 closed several narrow gaps, of up to 0.3 eV, and an optical one of 0.75 eV. A zero can also be false where the real crystal has a lower symmetry."}, "values": {"band_gap_eV": 0.0, "band_gap_with_spin_orbit_eV": null}, "structure": {"cell": {"a": 4.696, "c": 25.384}, "sites": [["Ca", "3a", 0, 0, 0], ["Mg", "6c", 0, 0, 0.1373], ["Ag", "6c", 0, 0, 0.4379], ["Sn", "6c", 0, 0, 0.2572]], "relaxed_in": "r²SCAN", "starting_structure": "a calculated one from the Alexandria database"}, "ground_state": {"method": "r²SCAN", "program": "dft", "energy_above_hull_meV_per_atom": 15, "band_gap_eV": 0.0, "band_gap_with_spin_orbit_eV": 0.0, "magnetic_order": "none"}, "notes_on_the_results": {"notes": ["HSE06 with spin–orbit coupling wasn't run, since so plain a metal would have no gap with it either."]}, "run_times": {"this_property": ["HSE06 single point with band energies (7 atoms, 108 k-points, bands at 2 k-points): 25 s on 16 vCPUs (AMD EPYC)."]}}